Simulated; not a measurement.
{"formula": "Sr2(CN2)Br2", "space_group": "C2/m", "property": "effective masses", "method": {"name": "r²SCAN without spin–orbit coupling or phonons, as the bare bands' conductivity masses, averaged over each edge's carriers at 300 K", "program": "The DFT code and BoltzTraP2 26.3.1", "known_error": "In our tests against HSE06 with spin–orbit coupling, r²SCAN's mean masses were 8% off for the electrons of 12 semiconductors and 13% off for the holes of nine, which were mostly too light."}, "notes": ["A carrier's mass is the harmonic mean over directions.", "The distance to the next band is the least at one k-point, among the states within 0.1 eV of the edge.", "Coordinates of k are in the reciprocal axes of the conventional cell.", "The remaining notes are on the crystal's structure and ground state.", "The gap in r²SCAN is typically 20 to 30% too narrow, by our tests."], "structure": {"cell": {"a": 9.942, "b": 4.347, "c": 7.534, "beta": 97.22}, "sites": [["Sr", "4i", 0.3187, 0, 0.2138], ["C", "2a", 0, 0, 0], ["N", "4i", 0.114, 0, 0.9526], ["Br", "4i", 0.3706, 0, 0.6507]], "relaxed_in": "r²SCAN", "starting_structure": "a calculated one, made by putting other elements into a structure from the Materials Project or the Crystallography Open Database and relaxing it with the learned potential PET-OMat"}, "values": {"electron_mass_mₑ": 0.44, "electron_masses_by_direction_mₑ": {"along b": 0.37, "at 6° from [101]": 0.44, "at 10° from [10−1]": 0.57}, "electron_density_of_states_mass_mₑ": 0.44, "effective_density_of_conduction_states_at_300_K_per_cm3": 7.4e+18, "conduction_bottom_at": "Γ", "distance_to_the_next_conduction_band_eV": 0.65, "hole_mass_mₑ": 2.0, "hole_masses_by_direction_mₑ": {"at 12° from a": 0.9, "along b": 4.1, "at 12° from the normal to the ab plane": 8.0}, "hole_density_of_states_mass_mₑ": 2.8, "effective_density_of_valence_states_at_300_K_per_cm3": 1.1e+20, "valence_top_at": "zone-boundary point k = (1, 0, −0.5)", "distance_to_the_next_valence_band_eV": 0.06}, "ground_state": {"method": "r²SCAN", "program": "dft", "energy_above_hull_meV_per_atom": 0, "magnetic_order": "none"}, "run_times": {"this_property": ["r²SCAN single point with band energies (7 atoms, 60 k-points, bands at 105 k-points): 9 s on 4 vCPUs (AMD EPYC).", "r²SCAN single point with band energies, 4 runs (7 atoms, 60 k-points): from 6 s (bands at 320 k-points) to 13 s (bands at 287 k-points) on 16 vCPUs, summing to 39 s.", "BoltzTraP2, band interpolation and Boltzmann transport (7 atoms, 3 bands, 609 irreducible k-points): 7 s on 4 vCPUs (AMD EPYC).", "Together these used 11 vCPU-minutes."]}}